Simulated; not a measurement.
{"formula": "SrAgSF", "space_group": "P4/nmm", "property": "point defect", "of": {"defect": "La on Sr's site"}, "method": {"name": "HSE06 supercell at one k-point, with the atoms held where r²SCAN left them after a search in PBEsol, and corrected for its size", "program": "VASP 6.6.1, with our DFT code for the band gap and the permittivities, and pydefect 0.10.1 for the correction", "known_error": "Twenty donors' levels were 0.13 eV from measured ones on average, but the eight deeper than 0.1 eV were 0.3 off and the worst 1.2."}, "notes": ["Charges from +1 to −1 were calculated, in a supercell of 64 atoms whose images lie 11.5 Å apart. There, at one mean-value k-point, away from Γ, VASP relaxed seven defect structures with PBEsol, and then, with r²SCAN, the best at each charge that the defect held. A relaxation stops, often at its first step in the second functional, once it is predicted to gain under 4 meV more in the first or 8 meV in the second, and that gain is counted. One that runs out of steps may have up to 50 meV left. The size correction (after Kumagai and Oba) uses a static permittivity of 11 to 26 by axis.", "Only the nearest neighbours are listed, so longer bonds may be left out.", "A shallow level's depth isn't the hybrid's own, since the model takes its mass and permittivity from the study in r²SCAN.", "The remaining notes are on the crystal's structure and ground state.", "r²SCAN puts Cu's and Ag's filled d levels too high, so such a compound's gap is typically 0.6 to 1.1 eV too narrow, and can close."], "caution": "Some of these results are doubtful; see the notes after them.", "structure": {"origin_choice": 2, "cell": {"a": 4.066, "c": 9.117}, "sites": [["Ag", "2a", 0.75, 0.25, 0], ["Sr", "2c", 0.25, 0.25, 0.345], ["S", "2c", 0.25, 0.25, 0.8067], ["F", "2b", 0.75, 0.25, 0.5]], "relaxed_in": "r²SCAN", "starting_structure": "a calculated one from the Materials Project"}, "values": {"host_band_gap_eV": 2.32, "stable_charges": [1, 0], "further_charges_may_be_stable": true, "transition_levels": [{"charges": "+1/0", "above_valence_band_eV": 2.3, "below_conduction_band_eV": 0.01, "kind": "shallow donor"}]}, "ground_state": {"method": "r²SCAN", "program": "our DFT code", "energy_above_hull_meV_per_atom": 0, "magnetic_order": "none"}, "notes_on_the_results": {"notes": ["The perfect crystal gains by a distortion that a defect or a carrier set off in another calculation, so it is probably unstable at 0 K, and these numbers are for the undistorted form.", "VASP then ran HSE06 on two of the defect's structures and on the perfect cell, with the atoms held. Those are the states that were stable in r²SCAN or might become so, with any other spin that lay lowest in PBEsol but that neither of the two could hold, and the hybrid hasn't tested any other charge. The valence-band top is the perfect cell's highest level, moved by r²SCAN's step from its k-point to the true top, and the gap of 2.3 eV is HSE06's by our DFT code.", "As the Fermi level rises through the gap, the defect's charge goes from +1 to 0. (+1/0) is shallow: no deeper state of its electron was found, and a hydrogen-like model with a calculated band mass of 0.39 free-electron masses binds it by roughly 0.014 eV. No negative state was found to be stable in the gap.", "Counting from the valence-band top, the study from r²SCAN's energies, in the same gap, has (+1/0) shallow, about 0.014 eV from the conduction-band bottom by a hydrogen-like model.", "At a charge of +1, it has 4 F at 2.44 Å and 4 S at 3.10 Å, where Sr had 4 F at 2.48 Å and 4 S at 3.19 Å.", "In HSE06 some of the charge is in a band at a charge of 0, so that state is left out.", "Where La has a partly filled d or f shell, its levels are less sure, since its structures and spins come from semilocal functionals, and a hybrid too can misplace such a shell. At a charge of −1 the extra electrons spread widely from each of the search's usual starting structures that settled in PBEsol, whose conduction band lies too low. So two distorted starting structures were relaxed again at a k-point where that band lies 0.44 eV higher. None gave a settled structure with those electrons localised in the gap. A DX centre isn't ruled out.", "These further numbers aren't settled. A state at a charge of 0 isn't counted, since some of the charge is in a band. If it is counted, then by HSE06's own states, at +1 and 0, (+1/0) lies 0.30 eV inside the conduction band. The energy of so spread an electron depends on the cell. At its one k-point, the perfect crystal's lowest empty level lies 0.53 eV above the conduction-band bottom, and the electron gains up to 0.11 eV by exchange with itself.", "Another form of this crystal is 3 meV per atom lower, so this one may be unstable to a distortion that this supercell can't hold."]}, "run_times": {"this_property": ["Our DFT code, r²SCAN single point (8 atoms, 64 k-points): 5 s on 4 vCPUs (AMD EPYC).", "Our DFT code, HSE06 single point (8 atoms, 64 k-points): 16 s on 16 vCPUs (AMD EPYC).", "Our DFT code, r²SCAN single point with band energies (8 atoms, 128 k-points, bands at 4 k-points): 7 s on 4 vCPUs (AMD EPYC).", "Our DFT code, r²SCAN DFPT Γ-point phonons, permittivity and Born charges with their ground state (8 atoms, 100 k-points, further k-points of its own for the field's response): 27 s on 16 vCPUs (AMD EPYC).", "Our DFT code, r²SCAN DFPT Γ-point phonons with their ground state (8 atoms, 384 k-points): 41 s on 16 vCPUs (AMD EPYC).", "pydefect, finite-size charge corrections, 8 runs: 2 to 3 s each on 4 vCPUs (AMD EPYC), summing to 19 s.", "Its runs, timed or not, include those on the perfect crystal, and the semilocal search for the defect's structures."]}}